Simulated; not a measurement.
{"formula": "Sr2MgI6", "space_group": "C2/m", "property": "relaxed structure and formation energy", "method": {"name": "r²SCAN+rVV10", "program": "our DFT code", "known_error": "On layered crystals in our tests, it missed measured formation enthalpies by 0.08 eV per atom and volumes by 1.9% on average. Its competing phases and elements may have used any of our builds. Put on one zero, their energies agreed within 0.13 meV per atom in nine of ten, but about one magnetic run in fifty ended in another state."}, "notes": ["The values with spin–orbit coupling rest on a further run, with no atom moved. All the others leave it out. In our tests on six compounds, our DFT code and VASP differed by 0.01 eV per atom on average in the coupling's effect on the formation energy.", "The hull is built from a list of measured and predicted phases of these elements, in the same method. Most of those were relaxed by a learned potential and then loosely by DFT, which in a few left the potential's cell as it was.", "A label such as I1 counts that element's sites, in the structure's order.", "The formation energy is relative to fcc Sr (ferromagnetic in r²SCAN+rVV10, unlike the real metal; the moments lower that metal by about 8 meV per Sr atom), hcp Mg and solid I₂.", "The gap of a halide in r²SCAN+rVV10 is typically 25 to 35% too narrow, by our tests.", "With spin–orbit coupling a gap in r²SCAN+rVV10 is usually too narrow, so it needn't be nearer the real one than the gap without."], "structure": {"cell": {"a": 16.066, "b": 4.512, "c": 10.653, "beta": 102.17}, "sites": [["Sr", "4i", 0.3298, 0, 0.6794], ["Mg", "2a", 0, 0, 0], ["I", "4i", 0.0211, 0, 0.279], ["I", "4i", 0.319, 0, 0.3681], ["I", "4i", 0.3731, 0, 0.9913]], "relaxed_in": "r²SCAN+rVV10", "before_relaxation": {"source": "a calculated one from the Alexandria database", "space_group": "C2/m", "cell": {"a": 16.911, "b": 4.601, "c": 11.744, "beta": 108.33}, "sites": [["Sr", "4i", 0.3328, 0, 0.6769], ["Mg", "2a", 0, 0, 0], ["I", "4i", 0.0209, 0, 0.2578], ["I", "4i", 0.3136, 0, 0.3858], ["I", "4i", 0.3762, 0, 0.9701]]}}, "values": {"formation_energy_eV_per_atom": -1.666, "energy_above_hull_meV_per_atom": 38, "cohesive_energy_eV_per_atom": 3.27, "band_gap_eV": 3.78, "gap_is_direct": true, "least_direct_gap_eV": 3.78, "density_g_per_cm3": 4.23, "volume_Å3_per_atom": 41.94, "magnetic_order": "none", "formation_energy_with_spin_orbit_eV_per_atom": -1.648, "band_gap_with_spin_orbit_eV": 3.51, "least_direct_gap_with_spin_orbit_eV": 3.51, "dimensions_of_bonding": 2, "is_polar": false, "nearest_neighbours_Å": {"Mg–I": 2.92, "Sr–I": 3.25}, "neighbours": {"Sr": "6 I (5 at 3.25 and 1 at 3.28 Å) [SrI₆ octahedron, angles 82 to 99°]", "Mg": "6 I (2 at 2.92 and 4 at 3.03 Å) [MgI₆ octahedron, angles 84 to 96°]", "I1": "1 Mg at 2.92 Å and 2 Sr at 3.25 Å", "I2": "3 Sr (2 at 3.25 and 1 at 3.28 Å)", "I3": "2 Mg at 3.03 Å and 1 Sr at 3.25 Å"}, "lowest_mixture_of_other_formulas": [{"formula": "SrI2", "space_group": "Pnma", "share_of_atoms": 0.667, "formation_energy_eV_per_atom": -1.944, "structure_is_from": "the Materials Project"}, {"formula": "MgI2", "space_group": "P-3m1", "share_of_atoms": 0.333, "formation_energy_eV_per_atom": -1.223, "structure_is_from": "the Materials Project"}], "energy_above_that_mixture_meV_per_atom": 38}, "notes_on_the_results": {"notes": ["DFT reaches this structure both by itself and after a learned potential has taken the relaxation's first steps. No distortion of lower symmetry was looked for, except any that an order of spins or orbitals brings, so the crystal may be unstable against one.", "Through its 6 I, Sr shares edges with 4 Sr and 2 Mg. Through its 6 I, Mg shares edges with 4 Sr and 2 Mg.", "The strongest bonds, judged by their lengths, form layers, and the shortest contact between those is I–I at 4.22 Å.", "Another structure of this formula, one built by analogy in space group P321, lies 9 meV per atom above the crystal.", "No moments survive from a start with parallel spins.", "The band gap is direct, at Γ."]}, "run_times": {"relaxation_and_ground_state": ["The learned potential PET-MAD, first guess at the structure, which DFT may not use (9 atoms): 14 s on 4 vCPUs (Intel Xeon).", "Our DFT code, r²SCAN+rVV10 single point, 3 runs (9 atoms): from 9 s (25 k-points) to 21 s (30 k-points, spin-polarised) on 4 vCPUs (Intel Xeon), summing to 50 s.", "Our DFT code, r²SCAN+rVV10 relaxation, 4 runs (9 atoms): from 6 s (25 k-points, 5 steps) to 16 s (30 k-points, 7 steps) on 16 vCPUs, summing to 39 s.", "Our DFT code, r²SCAN+rVV10 single point with band energies (9 atoms, 30 k-points, bands at 62 k-points): 15 s on 16 vCPUs (Intel Xeon).", "Our DFT code, r²SCAN+rVV10 single point with band energies (9 atoms, 30 k-points, bands at 5 k-points): 14 s on 4 vCPUs (Intel Xeon).", "Our DFT code, r²SCAN+rVV10+SOC single point with band energies, 2 runs (9 atoms, 25 k-points): 21 s (bands at 11 k-points) and 23 s (with a search for the band edges over many further k-points) on 16 vCPUs (Intel Xeon).", "Together these used 31 vCPU-minutes."]}}